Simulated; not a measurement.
{"formula": "Ni8Pt2Si", "space_group": "C2/m", "property": "orbital make-up of the electronic states", "method": {"name": "r²SCAN, with Löwdin's projections of the states", "program": "our DFT code", "known_error": "In our tests on 61 crystals, our DFT code and VASP agreed within 0.05 eV on a centre and 1 point on a share nine times in ten, but another choice of orbitals often changes a share by 10 to 60% of itself, and typically moves a centre by 0.1 eV, or by 0.3 for an early metal's d and 0.7 for a metal's p."}, "notes": ["Our DFT code projects the states on free atoms' orbitals, made orthogonal by Löwdin's method, and our own script averages over energy, so counts and shares are approximate.", "A shell's centre is the mean energy of the middle 80% of its filled states, over all its element's atoms, and its marks are the means around their 10% and 90% points. Its count includes its share of the bonds, so a formally empty shell has one too.", "Energies are from the Fermi level, and states are counted down to −12 eV, or −17 for Si 3p. A shell may have gaps between its marks, so its centre is a mean and needn't be a level. Weight in a distant band can pull a mark far out, and the centre too.", "Densities of states are of both spins, and are converged to about 5%, except beside narrow peaks and in dips. Those at the Fermi level are averaged over about 0.1 eV, so beside a steep edge they take in its tail.", "The rest of the states lies in shells that aren't named, such as most elements' outer s, or in no orbital, as between the atoms. Most metals' empty p shells aren't projected on, so their neighbours' counts and shares take in part of that weight.", "These states are calculated without spin–orbit coupling, which would split Pt 5d.", "The remaining notes are on the crystal's structure and ground state.", "r²SCAN can give a metal moments that are too large, or that the real one lacks, and can choose the wrong order."], "values": {"filled_shells": {"Ni 3d": {"electrons_per_atom": 8.8, "centre_eV": -2.13, "lower_mark_eV": -4.3, "upper_mark_eV": -0.7}, "Pt 5d": {"electrons_per_atom": 9.0, "centre_eV": -3.94, "lower_mark_eV": -6.0, "upper_mark_eV": -0.9}, "Si 3p": {"electrons_per_atom": 3.1, "centre_eV": -5.11, "lower_mark_eV": -7.3, "upper_mark_eV": -2.2}}, "states_at_the_fermi_level_per_eV_per_atom": 0.95, "mean_states_per_eV_per_atom_in_ranges_from_the_fermi_level": {"−1.5 to 0 eV": 1.76, "−0.3 to 0 eV": 0.95, "0 to 0.3 eV": 0.95, "0 to 1.5 eV": 0.57}, "shares_at_the_fermi_level_percent": {"Ni 3d": 78, "Pt 5d": 12, "Si 3p": 2, "the rest": 7}, "states_at_the_fermi_level_per_eV_per_atom_of_its_element": {"Ni 3d": 1.03, "Pt 5d": 0.65, "Si 3p": 0.21}}, "structure": {"cell": {"a": 12.837, "b": 3.609, "c": 5.668, "beta": 106.2}, "sites": [["Ni", "4i", 0.0848, 0, 0.437], ["Ni", "4i", 0.1721, 0, 0.9094], ["Ni", "4i", 0.3697, 0, 0.8303], ["Ni", "4i", 0.4595, 0, 0.2707], ["Pt", "4i", 0.2786, 0, 0.3544], ["Si", "2a", 0, 0, 0]], "relaxed_in": "r²SCAN", "starting_structure": "a calculated one from the Alexandria database"}, "ground_state": {"method": "r²SCAN", "program": "our DFT code", "energy_above_hull_meV_per_atom": 45, "magnetic_order": "ferromagnetic"}, "notes_on_the_results": {"notes": ["Within 1.5 eV of the Fermi level the density of states, per eV and atom and averaged over about 0.1 eV, is highest (2.44) at −1.15 eV. Within 1.5 eV of the Fermi level it is lowest (0.32) at the upper end of that range."]}, "run_times": {"this_property": ["Our DFT code, r²SCAN single point with density of states (11 atoms, 700 k-points, 4,332-point k-mesh for the density of states, spin-polarised): 3.5 min on 16 vCPUs (AMD EPYC)."]}}